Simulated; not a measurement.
{"formula": "Mg2Ti3O8", "space_group": "P6_3mc", "property": "point defect", "of": {"defect": "Al on Ti's site"}, "method": {"name": "HSE06 supercell at one k-point, with the atoms held where r²SCAN left them after a search in PBEsol, and corrected for its size", "program": "VASP 6.6.1, with our DFT code for the band gap and the permittivities, and pydefect 0.10.1 for the correction"}, "notes": ["Charges from +1 to −1 were calculated, in a supercell of 78 atoms whose images lie 10.2 Å apart. There, at one mean-value k-point, away from Γ, VASP relaxed ten defect structures with PBEsol, and then, with r²SCAN, the best at each charge that the defect held. A relaxation stops, often at its first step in the second functional, once it is predicted to gain under 4 meV more in the first or 8 meV in the second, and that gain is counted. One that runs out of steps may have up to 50 meV left. The size correction (after Kumagai and Oba) uses a static permittivity of 8 to 83 by axis.", "Each charge's spin was chosen at a k-point that splits degenerate levels, and in PBEsol unless another came close there, so a higher one may be the true one. Only the nearest neighbours are listed, so longer bonds may be left out.", "In such a compound of Ti, HSE06's gap may be too wide as well as too narrow, and the levels' depths err with it.", "The remaining notes are on the crystal's structure and ground state.", "In a wide-gap oxide of Ti, V, Nb, Ta, Mo or W, the gap in r²SCAN is typically 0 to 15% below the measured edge of absorption, by our tests."], "caution": "Some of these results are doubtful; see the notes after them.", "structure": {"cell": {"a": 5.915, "c": 9.341}, "sites": [["Mg", "2b", "1/3", "2/3", 0], ["Mg", "2b", "1/3", "2/3", 0.3931], ["Ti", "6c", 0.1628, 0.8372, 0.6726], ["O", "2a", 0, 0, 0.0649], ["O", "2b", "1/3", "2/3", 0.7856], ["O", "6c", 0.1634, 0.8366, 0.2713], ["O", "6c", 0.4811, 0.5189, 0.5503]], "relaxed_in": "r²SCAN", "starting_structure": "a calculated one from the Materials Project"}, "values": {"host_band_gap_eV": 4.39, "stable_charges": null, "transition_levels": [{"charges": "+1/0", "above_valence_band_eV": null, "below_conduction_band_eV": null}, {"charges": "0/-1", "above_valence_band_eV": 1.27, "below_conduction_band_eV": 3.12}]}, "ground_state": {"method": "r²SCAN", "program": "our DFT code", "energy_above_hull_meV_per_atom": 48, "magnetic_order": "none"}, "notes_on_the_results": {"notes": ["VASP then ran HSE06 on three of the defect's structures and on the perfect cell, with the atoms held. Those are the states that were stable in r²SCAN or might become so, and the hybrid hasn't tested any other charge. The valence-band top is the perfect cell's highest level, moved by r²SCAN's step from its k-point to the true top, and the gap of 4.4 eV is HSE06's by our DFT code.", "The study in r²SCAN has these doubts. At a charge of +1, but for the move of the valence-band top to HSE06's, holes are bound hardly more deeply than in the perfect crystal, if at all, and may lie on the host. So that charge isn't counted. Whether a charge more positive than 0 is stable isn't known, since that turns on an energy that this method can't give. The hybrid ran only on its structures, so a level beside a charge of +1 isn't settled here either.", "As the Fermi level rises through the gap, the defect's charge seems to go from +1 to 0, then −1. (+1/0) isn't settled, and came out 0.98 eV above the valence-band top and 3.41 eV below the conduction-band bottom. (0/−1) lies 1.27 eV above the valence-band top and 3.12 eV below the conduction-band bottom.", "Counting from the valence-band top, the study from r²SCAN's energies, in the same gap, has (+1/0) at 0.99 eV; (0/−1) at 1.25 eV. Not all of that study's levels are settled.", "At a charge of −1, it has 6 O at 1.92 to 1.97 Å, where Ti had 6 O at 1.91 to 2.04 Å. At a charge of 0, with one unpaired electron and 71% of the atoms' spin on one O, it has 6 O at 1.87 to 1.97 Å, where Ti had 6 O at 1.91 to 2.04 Å. At a charge of +1, with two unpaired electrons and 74% of the atoms' spin on two O, it has 6 O at 1.84 to 1.97 Å, where Ti had 6 O at 1.91 to 2.04 Å.", "The remaining notes are on the crystal's structure and ground state.", "Learned potentials relaxed some other structures of this formula and put them higher, and DFT didn't calculate them, so one may still be lower."], "on_the_method": {"known_error": "Only two deep acceptors' levels were checked, which were 0.06 and 0.13 eV deeper than measured."}}, "run_times": {"this_property": ["Our DFT code, r²SCAN single point (26 atoms, 48 k-points): 7 s on 4 vCPUs (Intel Xeon 6975P-C).", "Our DFT code, HSE06 single point with band energies (26 atoms, 32 k-points, bands at 1 k-point): 62 s on 16 vCPUs (AMD EPYC).", "Our DFT code, r²SCAN single point with band energies (26 atoms, 75 k-points, bands at 4 k-points): 15 s on 4 vCPUs (Intel Xeon 6975P-C).", "Our DFT code, r²SCAN DFPT Γ-point phonons, permittivity and Born charges with their ground state (26 atoms, 48 k-points, further k-points of its own for the field's response): 72 s on 16 vCPUs (AMD EPYC).", "pydefect, finite-size charge corrections, 12 runs: 2 to 3 s each on 4 vCPUs (Intel Xeon), summing to 25 s.", "Its runs, timed or not, include those on the perfect crystal, and the semilocal search for the defect's structures."]}}